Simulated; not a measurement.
{"formula": "Mg2Sn3", "space_group": "Imma", "property": "orbital make-up of the electronic states", "method": {"name": "r²SCAN, with Löwdin's projections of the states", "program": "our DFT code", "known_error": "In our tests on 61 crystals, our DFT code and VASP agreed within 0.05 eV on a centre and 1 point on a share nine times in ten, but another choice of orbitals often changes a share by 10 to 60% of itself, and typically moves a centre by 0.1 eV, or by 0.3 for an early metal's d and 0.7 for a metal's p."}, "notes": ["Our DFT code projects the states on free atoms' orbitals, made orthogonal by Löwdin's method, and our own script averages over energy, so counts and shares are approximate.", "A shell's centre is the mean energy of the middle 80% of its filled states, over all its element's atoms, and its marks are the means around their 10% and 90% points. Its count includes its share of the bonds, so a formally empty shell has one too.", "Energies are from the Fermi level, and states are counted down to −17 eV. A shell may have gaps between its marks, so its centre is a mean and needn't be a level. Weight in a distant band can pull a mark far out, and the centre too.", "Densities of states are of both spins, and are converged to about 5%, except beside narrow peaks and in dips. Those at the Fermi level are averaged over about 0.1 eV, so beside a steep edge they take in its tail.", "The rest of the states lies in shells that aren't named, such as most elements' outer s, or in no orbital, as between the atoms. Most metals' empty p shells aren't projected on, so their neighbours' counts and shares take in part of that weight.", "These states are calculated without spin–orbit coupling, which would split Sn 5p.", "The remaining notes are on the crystal's structure and ground state.", "r²SCAN puts grey tin, the reference for Sn, about 0.1 eV per atom too far below white tin, the metal (against the real difference in Mehl et al., arXiv:2010.07168). So a metal's formation energy can be about 0.1 eV too high for each Sn atom, as our fit to measured intermetallics also finds, with a wide scatter. That changes its energy above the hull only where elemental Sn is a competing phase."], "structure": {"cell": {"a": 4.901, "b": 6.835, "c": 15.197}, "sites": [["Mg", "4e", 0, 0.25, 0.1684], ["Mg", "4e", 0, 0.25, 0.4856], ["Sn", "4a", 0, 0, 0], ["Sn", "8h", 0, 0.0316, 0.6753]], "relaxed_in": "r²SCAN", "starting_structure": "a calculated one from the Alexandria database"}, "values": {"filled_shells": {"Sn 5s": {"electrons_per_atom": 1.7, "centre_eV": -7.13, "lower_mark_eV": -9.5, "upper_mark_eV": -2.2}, "Sn 5p": {"electrons_per_atom": 3.0, "centre_eV": -2.91, "lower_mark_eV": -6.9, "upper_mark_eV": -0.7}}, "states_at_the_fermi_level_per_eV_per_atom": 0.39, "mean_states_per_eV_per_atom_in_ranges_from_the_fermi_level": {"−1.5 to 0 eV": 0.39, "−0.3 to 0 eV": 0.39, "0 to 0.3 eV": 0.42, "0 to 1.5 eV": 0.45}, "shares_at_the_fermi_level_percent": {"Sn 5p": 69, "Sn 5s": 12, "the rest": 19}, "states_at_the_fermi_level_per_eV_per_atom_of_its_element": {"Sn 5s": 0.081, "Sn 5p": 0.45}}, "ground_state": {"method": "r²SCAN", "program": "our DFT code", "energy_above_hull_meV_per_atom": 150, "magnetic_order": "none"}, "notes_on_the_results": {"notes": ["Within 1.5 eV of the Fermi level the density of states, per eV and atom and averaged over about 0.1 eV, is highest (0.51) at the upper end of that range. Within 1.5 eV of the Fermi level it is lowest (0.33) at −0.55 eV.", "The remaining notes are on the crystal's structure and ground state.", "The crystal's relaxation began in space group C2/c with 10 atoms in the primitive cell, and ended within 0.03 Å of the higher symmetry of space group Imma."]}, "run_times": {"this_property": ["Our DFT code, r²SCAN single point with density of states (10 atoms, 8×8×8 k-mesh, 14×14×14 k-mesh for the density of states): 51 s on 16 vCPUs (Intel Xeon)."]}}